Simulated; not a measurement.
{"formula": "Si2ON2", "space_group": "Cmc2_1", "property": "Raman spectrum", "method": {"name": "harmonic modes at Γ, from force constants, Born charges and Raman tensors by perturbation theory in r²SCAN, with Placzek's formula for a powder's areas at 532 nm and 300 K, off resonance", "program": "The DFT code, with our own scripts for the modes, their symmetries and their areas", "known_error": "In our tests on 40 insulators, half of 110 measured Raman lines were met within 1.4%, and nine in ten within 7%; the line of largest area was the one that is measured strongest in 8 of 10 crystals (whose spectra we took from memory), and no efficiency was set against a measured one."}, "notes": ["Strongest means of largest area. Widths aren't calculated, and a narrow line may stand taller.", "Stability away from Γ wasn't calculated.", "The remaining notes are on the crystal's structure and ground state.", "The gap in r²SCAN is typically 20 to 30% too narrow, by our tests."], "structure": {"cell": {"a": 8.885, "b": 5.502, "c": 4.856}, "sites": [["Si", "8b", 0.1768, 0.1506, 0], ["O", "4a", 0, 0.2108, 0.0513], ["N", "8b", 0.2183, 0.1241, 0.6552]], "relaxed_in": "r²SCAN", "starting_structure": "a measured one from the Crystallography Open Database"}, "values": {"lines_allowed_by_symmetry": 27, "strongest_line_cm-1": 185, "strongest_line_percent_of_area": 77, "strongest_line_efficiency_1e-9_per_cm_per_sr": 67, "total_efficiency_1e-9_per_cm_per_sr": 87, "lines": [{"frequency_cm-1": 185, "symmetry": "A1", "area_percent_of_strongest": 100, "kinetic_energy_and_motion": "O 59%, N 27%"}, {"frequency_cm-1": 253, "symmetry": "A1", "area_percent_of_strongest": 9, "kinetic_energy_and_motion": "O 45%, N 33%, Si 22%"}, {"frequency_cm-1": 733, "symmetry": "A1", "area_percent_of_strongest": 5, "kinetic_energy_and_motion": "Si 93%"}, {"frequency_cm-1": 892, "symmetry": "A1", "area_percent_of_strongest": 3, "kinetic_energy_and_motion": "N 71%, Si 29%; stretches Si–N"}, {"frequency_cm-1": 926, "symmetry": "B2", "area_percent_of_strongest": "<1", "kinetic_energy_and_motion": "N 73%, Si 27%; stretches Si–N"}, {"frequency_cm-1": 989, "symmetry": "B1", "area_percent_of_strongest": "<1", "kinetic_energy_and_motion": "N 74%, Si 16%; stretches Si–N"}, {"frequency_cm-1": 1081, "symmetry": "A2", "area_percent_of_strongest": "<1", "kinetic_energy_and_motion": "O 69%, N 18%; stretches Si–O"}], "other_lines_cm-1": [218, 278, 325, 373, 409, 434, 436, 455, 494, 517, 624, 652, 680, 732, 901, 918, 947, 986, 988, 1080], "optical_modes_by_where_symmetry_allows_them": {"Raman": "7A2", "Raman and infrared": "7A1 + 6B1 + 7B2"}, "mean_electronic_permittivity": 3.19}, "ground_state": {"method": "r²SCAN", "program": "dft", "energy_above_hull_meV_per_atom": 0, "magnetic_order": "none"}, "notes_on_the_results": {"notes": ["Of the 27 lines, 7 are described in full. What is described has about 90% of the area, and takes in every line that has 3% of the strongest one's area or more.", "Polar modes are given at their transverse frequencies, with only the Raman area that is scattered near those. Their longitudinal and oblique waves scatter at other frequencies, up to 1228 cm⁻¹, and are left out of the lines, the total and the shares."]}, "run_times": {"this_property": ["r²SCAN DFPT Γ-point phonons, permittivity and Born charges with their ground state (10 atoms, 72 k-points, 288-point k-mesh for the field's response in a reduced basis): 71 s on 16 vCPUs (AMD EPYC).", "r²SCAN DFPT Raman tensors and χ⁽²⁾ with their ground state (10 atoms, 36 k-points, 6×6×6 k-mesh for the field's response in a reduced basis): 1.8 min on 16 vCPUs (AMD EPYC).", "Together these used 48 vCPU-minutes."]}}